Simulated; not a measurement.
{"formula": "Tc3NiP4", "space_group": "Pm", "property": "optical response and colour of a metal", "method": {"name": "r²SCAN", "program": "dft", "known_error": "In our tests on 21 metals, its reflectance near 633 nm missed the measured one by 4 percentage points in the median, but by 19 to 28 in copper, TiN and AuAl₂, and in an earlier test by 38 in VN."}, "notes": ["The spectrum is that of independent particles, without local fields or spin–orbit coupling. The free electrons' damping isn't calculated, but taken as 0.1 eV. The transitions between bands are smeared by 0.1 eV, and their lifetimes, which would smooth peaks and dips, are left out.", "A reflectance is a flat surface's at normal incidence, and the colour is that of its mirror reflection in daylight. They and ε are means over polarisations. The film is free-standing and has that mean ε, and the sunlight is AM1.5G. The sphere is far smaller than the wavelength, and a value for a range is a mean over photon energy.", "The lowest plasmon is taken as the first energy at which ε₁ rises through zero with an ε₂ under 2, or under 5 if that zero is sharp. The strongest peak of energy loss can lie far higher. Over 8 eV ε₁ often grazes zero, so the plasmon can be many eV wide, and another zero could have counted. Its energy hasn't been tested against measurement."], "structure": {"cell": {"a": 5.55, "b": 3.114, "c": 6.125, "beta": 89.76}, "sites": [["Tc", "1a", 0, 0, 0], ["Tc", "1a", 0.4991, 0, 0.8831], ["Tc", "1b", 0.0057, 0.5, 0.3957], ["Ni", "1b", 0.5024, 0.5, 0.4702], ["P", "1a", 0.3148, 0, 0.2588], ["P", "1a", 0.8115, 0, 0.6304], ["P", "1b", 0.1994, 0.5, 0.7493], ["P", "1b", 0.6988, 0.5, 0.1225]], "relaxed_in": "r²SCAN", "starting_structure": "a calculated one, made by putting other elements into a structure from the Materials Project or the Crystallography Open Database and relaxing it with the learned potential PET-OMat"}, "values": {"unscreened_plasma_energy_of_free_electrons_eV": 2.33, "least_unscreened_plasma_energy_over_polarisations_eV": 1.54, "polarisation_of_plasmon_and_onset": "in the direction in which the crystal conducts best", "lowest_plasmon_eV": 23.18, "interband_onset_eV": null, "reflectance_percent": {"450 nm": 44, "550 nm": 48, "633 nm": 49, "650 nm": 50}, "permittivity_at_633_nm": {"ε1": 10, "ε2": 20}, "interband_ε2": {"0.5 eV": 27, "0.75 eV": 20, "1 eV": 19, "1.25 eV": 20, "1.5 eV": 23, "2 eV": 20, "3 eV": 15, "5 eV": 15}, "colour_CIELAB": {"L*": 75, "a*": -1, "b*": 3, "C*": 3}, "sunlight_absorbed_by_an_opaque_piece_percent": 50, "daylight_through_a_10_nm_film_percent": 23, "width_of_hyperbolic_range_eV": 0.0, "absorption_of_a_small_sphere_in_water_um2_per_um3": {"400 to 700 nm": 10, "700 to 1350 nm": 3.2}, "mean_interband_ε2_from_800_to_2500_nm": 21}, "ground_state": {"method": "r²SCAN", "program": "dft", "energy_above_hull_meV_per_atom": 0, "magnetic_order": "none"}, "notes_on_the_results": {"notes": ["The free electrons' plasma energy is 2.33 eV (2.7 along b, 2.6 at 11° from c and 1.5 at 11° from a). The plasmon is given for light polarised in the direction in which the crystal conducts best. That polarisation's ε₁ first rises through zero at 0.50 eV, but with an ε₂ of 23 that is too damped to count as a plasmon. The lowest zero that is sharp, or has little loss, is the plasmon at 23.18 eV.", "Up to 8 eV, the mean ε₂ of the transitions between bands has a local peak of 25 at 1.6 eV. For light polarised in the direction in which the crystal conducts best, the ε₂ of the transitions between bands is already over 1 at 0.3 eV, the lowest energy that is looked at, so no onset is given. A clear window, in which it stays under 1 just above the plasmon, is looked for only where the plasmon lies under 5 eV.", "At 633 nm, depending on the polarisation, the reflectance runs from 47 to 51%, a contrast of 4 points.", "The absorption of a small sphere of it in water has no strong, clear peak between 0.5 and 5 eV, but rises to 28 μm² per μm³ by 5 eV. The sphere's plasmon needs ε₁ near −3.5 and a small ε₂.", "From 5.63 eV to 6.65 eV, ε₁ is negative for one polarisation and positive for another, and that is the widest of several such stretches. But to count as hyperbolic it has to be larger in size than ε₂ in both, and no such range is 0.05 eV wide. Within that stretch it comes nearest at 6.04 eV, where ε is −1.8 + 15i at 16° from a and 1.5 + 13i at 16° from c."]}, "run_times": {"this_property": ["r²SCAN single point with independent-particle optics (8 atoms, 560 k-points, 280-point k-mesh for the optics, 97 bands, k·p interpolation between the k-points): 2.2 min on 4 vCPUs (Intel Xeon)."]}}